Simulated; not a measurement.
{"formula": "AgBi2TeO8", "space_group": "C2/m", "property": "plasma frequency and Fermi velocity", "method": {"name": "r²SCAN", "program": "The DFT code and BoltzTraP2 26.3.1", "known_error": "In our tests on 28 metals, its plasma frequencies missed the measured ones by 13% in the median and were mostly too high, most of all in the magnets Fe and FeSn, at 1.7 and 2.6 times the measured."}, "notes": ["BoltzTraP2 interpolated the bands from 372 irreducible k-points. The sums over the Fermi surface are at 300 K, without spin–orbit coupling. The plasma frequency is Drude's, unscreened. All electrons are taken to have one mean free path λ, which isn't calculated. Correlations that make electrons heavier are left out."], "structure": {"cell": {"a": 7.071, "b": 6.807, "c": 6.977, "beta": 95.6}, "sites": [["Ag", "2a", 0, 0, 0], ["Bi", "4i", 0.4853, 0, 0.2476], ["Te", "2c", 0, 0, 0.5], ["O", "4g", 0, 0.2977, 0], ["O", "4h", 0, 0.2867, 0.5], ["O", "4i", 0.1559, 0, 0.2791], ["O", "4i", 0.207, 0, 0.6954]], "relaxed_in": "r²SCAN", "starting_structure": "a calculated one from the Alexandria database"}, "values": {"plasma_frequency_eV": 2.09, "rms_fermi_velocity_1e5_m_per_s": 2.88, "resistivity_times_mean_free_path_1e-16_ohm_m2": 35.1, "lowest_plasma_frequency_eV": 1.68, "highest_plasma_frequency_eV": 2.28, "resistivity_times_mean_free_path_along_best_axis_1e-16_ohm_m2": 29.5, "resistivity_times_mean_free_path_along_worst_axis_1e-16_ohm_m2": 51.6}, "ground_state": {"method": "r²SCAN", "program": "dft", "energy_above_hull_meV_per_atom": 104, "magnetic_order": "none"}, "notes_on_the_results": {"notes": ["The plasma frequency is 2.28 eV at 13° from [10−1], 2.26 along b and 1.68 at 14° from [101], with a root mean square of 2.09. On their own k-mesh, these sums have 0.28 states per eV and atom at the Fermi level.", "The resistivity times λ is 29.5 × 10⁻¹⁶ Ω m² at 16° from a, 31.1 along b and 51.6 at 16° from the normal to the ab plane, with a harmonic mean of 35.1."]}, "run_times": {"this_property": ["r²SCAN single point with band energies, 3 runs (12 atoms, 300 k-points): from 11 s (bands at 372 k-points) to 19 s (bands at 320 k-points) on 16 vCPUs (AMD EPYC), summing to 42 s.", "BoltzTraP2, band interpolation and Boltzmann transport, 2 runs (12 atoms, 3 bands): 2 s (141 irreducible k-points) and 3 s (372 irreducible k-points) on 4 vCPUs (AMD EPYC).", "Together these used 12 vCPU-minutes."]}}